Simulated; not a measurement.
{"formula": "Ba2LaUO6", "space_group": "R-3", "property": "effective masses", "method": {"name": "r²SCAN+U without spin–orbit coupling or phonons, as the bare bands' conductivity masses, averaged over each edge's carriers at 300 K", "program": "The DFT code and BoltzTraP2 26.3.1"}, "notes": ["A carrier's mass is the harmonic mean over directions.", "The distance to the next band is the least at one k-point, among the states within 0.1 eV of the edge.", "The moments are held in their order, which a real crystal may have lost at 300 K. Another order, even of nearly the same energy, can halve or double a heavy mass.", "Values are capped at 50 mₑ. A heavier mass is only rough, and the interpolation's noise can make it far too light.", "These masses can depend strongly on the U, and with the same U two codes differed by a quarter in one of our tests. Real carriers in such a crystal may hop as small polarons, which are left out.", "In reality an actinide's 5f bands are much changed by spin–orbit coupling and by correlation, which are left out, so the figures for any edge that is made of them are only a rough guide.", "The remaining notes are on the crystal's structure and ground state.", "The ground state's moments on uranium are the spins alone, without the orbital moments that spin–orbit coupling brings. The real moments on uranium, and their order, may be quite different, or they may vanish.", "In our tests on UO₂, CeO₂ and CeF₃, the gap in r²SCAN+U was about 1 to 3 eV too narrow (against the measured gaps in Chen and Kaltsoyannis, J. Phys. Chem. C 126, 11426, 2022; Lukens et al., Chemical Science, 2023; and Itoh et al., Journal of Luminescence, 2009).", "With spin–orbit coupling a gap in r²SCAN+U is usually too narrow, so it needn't be nearer the real one than the gap without.", "r²SCAN+U can choose the wrong magnetic order, or give one to a crystal that really has none."], "caution": "Some of these results are doubtful; see the notes after them.", "structure": {"cell": {"a": 6.343, "c": 15.211}, "sites": [["Ba", "6c", 0, 0, 0.2537], ["La", "3a", 0, 0, 0], ["U", "3b", 0, 0, 0.5], ["O", "18f", 0.0232, 0.4323, 0.2478]], "relaxed_in": "r²SCAN+U (U = 1 eV on uranium)", "starting_structure": "a guess, made by putting other elements into another crystal's structure, and relaxing or resizing it with learned potentials"}, "values": {"electron_mass_mₑ": 3.2, "electron_masses_by_direction_mₑ": {"in the ab plane": 3.1, "along c": 3.5}, "electron_density_of_states_mass_mₑ": 6.2, "effective_density_of_conduction_states_at_300_K_per_cm3": 3.9e+20, "distance_to_the_next_conduction_band_of_its_spin_eV": 0.0, "hole_mass_mₑ": "over 50", "hole_masses_by_direction_mₑ": {"in the ab plane": "over 50", "along c": "over 50"}, "hole_density_of_states_mass_mₑ": 36, "effective_density_of_valence_states_at_300_K_per_cm3": 5.4e+21, "distance_to_the_next_valence_band_of_its_spin_eV": 1.27}, "ground_state": {"method": "r²SCAN+U", "program": "dft", "energy_above_hull_meV_per_atom": 0, "magnetic_order": "antiferromagnetic", "kind_of_order_is_decided_in_this_method": false}, "notes_on_the_results": {"notes": ["Holes: 14000 mₑ in the ab plane and 10000 along c, with a harmonic mean of 13000. Their density-of-states mass, with all bands and valleys, is 35.9 mₑ. At the edge's own wavevector, the next band of its spin lies 1.52 eV lower. Among the states within 0.1 eV of the edge, that vertical distance falls to about 1.27 eV.", "The magnetic cell is twice as large as the crystal's primitive cell. That folds the bands, so the next band can be the same one, brought from another wavevector.", "The remaining notes are on the crystal's structure and ground state.", "The magnetic order is undecided, since the lowest states are too close to rank with confidence.", "The gap depends on the order: in r²SCAN+U and on the same k-points, another state, with a net moment of 1.0 μB per formula unit, has a gap that is 0.08 eV narrower."], "on_the_method": {"known_error": "We have no test on magnets or on bands as narrow as its electrons' and holes', whose masses depend strongly on the functional and the U, and whose real carriers often hop as small polarons."}}, "run_times": {"this_property": ["r²SCAN+U single point with band energies, 6 runs (20 atoms, 108 k-points, spin-polarised): from 18 s (bands at 1 k-point) to 7.7 min (bands at 320 k-points) on 16 vCPUs, summing to 14 min.", "BoltzTraP2, band interpolation and Boltzmann transport (20 atoms, 20 bands, 357 irreducible k-points): 9 s on 4 vCPUs (AMD EPYC).", "Together these used 3.7 vCPU-hours."]}}